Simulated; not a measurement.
{"formula": "Rb3CeSc2S6", "space_group": "C2/m", "property": "magnetic ground state among collinear orders", "method": {"name": "r²SCAN+rVV10", "program": "dft", "known_error": "On compounds of Ce, Yb and the actinides in our tests, it told rightly whether a magnet has a net moment or is an antiferromagnet in 29 of 41, and gave moments to 30 of 43 that have no magnetic order. Its competing phases and elements may have used any of our builds. Put on one zero, their energies agreed within 0.13 meV per atom in nine of ten, but about one magnetic run in fifty ended in another state."}, "notes": ["The moments are spins alone, and a site's is that within a sphere whose radius is about 0.4 of its atom's shortest bond.", "r²SCAN leaves the 4f electron of trivalent Ce at the Fermi level, which can make an insulator a metal. A partly filled 4f shell has several states in r²SCAN, and a calculation can end in one that is up to 0.1 eV per atom above the lowest.", "Beside the open 4f shell of trivalent Ce, Eu or Yb, the gap in r²SCAN+rVV10 usually opens at the 4f levels, and was 4 to 8 times too narrow in our tests on five oxides.", "The moment on Ce is the spin alone, without the orbital moment, which opposes the spin and is usually larger."], "caution": "Some of these results are doubtful; see the notes after them.", "structure": {"cell": {"a": 6.879, "b": 11.914, "c": 7.916, "beta": 106.89}, "sites": [["Rb", "2a", 0, 0, 0], ["Rb", "4g", 0, 0.3378, 0], ["Ce", "2d", 0, 0.5, 0.5], ["Sc", "4h", 0, 0.167, 0.5], ["S", "4i", 0.207, 0, 0.6875], ["S", "8j", 0.241, 0.3222, 0.6892]], "relaxed_in": "r²SCAN+rVV10", "starting_structure": "a calculated one from the Alexandria database"}, "values": {"magnetic_order": "ferromagnetic", "kind_of_order_is_decided_in_this_method": false, "net_moment_μB_per_formula_unit": 1.0, "magnetisation_T": 0.038, "site_moments_μB": {"Ce": 0.99}, "list_of_orders": [{"order": "parallel spins", "energy_meV_per_magnetic_atom": 0}, {"order": "spins opposed in none of the Ce–Ce pairs at 6.88 Å and all at 7.92 Å", "energy_meV_per_magnetic_atom": 0.0}, {"order": "spins opposed in 2/3 of the Ce–Ce pairs at 6.88 Å and all at 7.92 Å", "energy_meV_per_magnetic_atom": 0.2}, {"order": "spins opposed in 2/3 of the Ce–Ce pairs at 6.88 Å and none at 7.92 Å", "energy_meV_per_magnetic_atom": 0.3}]}, "ground_state": {"method": "r²SCAN+rVV10", "program": "dft", "energy_above_hull_meV_per_atom": 22}, "notes_on_the_results": {"notes": ["By their coarse meshes of k-points, the list's energies can be several meV off.", "The lowest orders that were compared lie within 1 meV per magnetic atom of each other, so in this method the crystal would order only below about 10 K, if at all, unless other pairs of spins couple more strongly.", "The magnetic order is undecided, since the lowest states are too close to rank with confidence. One of them has opposed spins and no net moment, and the values are for another.", "This is the lowest state found from seven collinear starts. The list's distances and energies, per Ce, are from rougher runs with fewer k-points, on the structure relaxed from parallel spins. With the full k-points, and relaxed only where that promised a gain, the best other state lies within 0.1 meV per Ce of it. The list leaves out the state without moments, which lies at +606."]}}